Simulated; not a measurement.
{"material": "amorphous Si₆₄N₂₁H₈O₇ at 2.140 g/cm³", "family": "covalent amorphous films", "design": {"base": "Si", "second": "N", "second_percent": 21, "third": "H", "third_percent": 8, "fourth": "O", "fourth_percent": 7, "packing": 85}, "nominal_atomic_percent": {"H": 8.0, "N": 21.0, "O": 7.0, "Si": 64.0}, "method": "One cell of this glass, which learned potentials quenched from the melt and DFT then relaxed. One cell's values scatter about the glass's. Springs hindered gas molecules from forming while it was hot, and where there is Si they also hinder any O from bonding to C or H. The density is an input. So fast a quench leaves far more dangling bonds than a real film has, and the composition may really crystallise or unmix. VASP then calculated the cells in r²SCAN+rVV10 at one k-point, without spin. A learned potential proposes how the ions follow a strain or a field, and directions in which it slides are pinned. That can leave one cell's modulus a fifth too high. The moduli are Voigt's averages, an upper bound. Neighbours are counted within 0.4 Å of the sum of their covalent radii but not across four-membered rings, and their means are over the atoms other than hydrogen. The mean bond length averages each kind of bond's median, and leaves out bonds to hydrogen. The formation energy is from the elements' crystals and molecules, with no correction. The electrons' responses are plain r²SCAN's. The spectrum is of independent electrons on a finer mesh, with the empty bands raised by HSE06's shift. The index is at 633 nm, from ε∞ in a finite field, with that spectrum's dispersion.", "check_against_measurements": {"summary": "Against measurements on deposited films, at their measured densities, this method's mean error, and its root-mean-square error in a change, were: Young's modulus 15% high and 31% (9 cases, and 4 with no value); index 31% high and 76% (10 cases, and 7 with no value); dielectric constant κ 4% low and 23% (13 cases, and 1 with no value). Over amorphous materials of all sorts, they were 1% high and 2% for 50 bond lengths, and 1% high and 13% for 53 coordination numbers. The index did no better than predicting no change. No formation energy or thermal conductivity was compared.", "properties": {"Young's modulus": {"bar": "missed, with an error in a change of 31%, against a bar of 22% and 143% for predicting no change", "least_change_taken_as_resolved": "37%"}, "dielectric constant κ": {"bar": "missed, with an error in a change of 23%, against a bar of 15% and 40% for predicting no change", "least_change_taken_as_resolved": "27%"}, "mean bond length": {"bar": "missed, with an error in a change of 2.7% among films, against a bar of 2% and 22% for predicting no change", "least_change_taken_as_resolved": "4%"}, "mean coordination number": {"bar": "missed, with an error in a change of 13% (15% among films), against a bar of 10% and 69% for predicting no change", "least_change_taken_as_resolved": "17%"}}, "failed": {"refractive index": "an error in a change of 76%, against a bar of 3.5% and 18% for predicting no change"}}, "atoms_in_the_cell": {"H": 9, "N": 23, "O": 8, "Si": 70}, "density_g_per_cm3": 2.14, "youngs_modulus_gpa": 88.585, "mean_coordination": 3.574, "mean_bond_length_angstrom": 2.083, "formation_energy_ev_per_atom": -0.499, "pressure_gpa": -3.628, "bulk_modulus_gpa": 49.751, "shear_modulus_gpa": 36.811, "hse06_gap_between_levels_at_gamma_ev": 0.238, "failures": ["It gave no response to a field. Its ε∞ was very uneven or far too large, as a level in the gap can make it, and is left out."], "structure_from_the_learned_potential": {"cubic_cell_side_angstrom": 12.346, "positions_angstrom": {"H": [[7.698, 6.626, 4.45], [6.683, 7.781, 2.705], [5.908, 5.226, 6.154], [8.008, 7.053, 11.775], [5.509, 5.714, 3.896], [1.361, 4.255, 0.061], [6.169, 5.868, 0.901], [11.759, 5.786, 1.974], [5.978, 5.778, 10.542]], "N": [[3.586, 4.873, 8.324], [2.289, 9.187, 2.407], [6.127, 8.707, 0.338], [1.712, 6.684, 1.067], [6.531, 11.55, 9.621], [0.793, 8.515, 10.402], [8.005, 9.41, 10.664], [7.294, 0.101, 12.233], [4.675, 11.015, 11.831], [3.362, 10.882, 4.562], [5.407, 4.995, 3.186], [11.88, 8.448, 1.655], [3.832, 4.815, 0.659], [5.328, 8.958, 10.03], [2.32, 6.086, 10.784], [10.609, 9.133, 11.498], [3.298, 8.518, 12.065], [4.295, 7.29, 2.003], [10.59, 10.842, 1.397], [5.074, 9.907, 2.643], [3.095, 11.872, 1.892], [8.826, 8.755, 1.228], [7.021, 9.426, 7.804]], "O": [[11.36, 4.643, 5.13], [9.146, 5.114, 9.692], [10.397, 5.56, 7.422], [8.659, 7.334, 8.172], [11.722, 6.71, 11.976], [0.137, 6.703, 6.373], [10.886, 7.137, 9.537], [10.11, 7.004, 5.146]], "Si": [[2.391, 7.836, 10.694], [0.568, 9.613, 2.517], [8.417, 3.847, 10.519], [3.443, 0.018, 7.976], [10.892, 0.913, 8.615], [2.851, 7.94, 1.331], [4.201, 1.486, 11.45], [2.148, 5.251, 9.268], [8.812, 1.624, 9.581], [12.232, 11.5, 1.266], [8.108, 2.452, 2.429], [7.221, 0.317, 8.386], [4.833, 9.289, 11.674], [0.702, 10.185, 9.755], [1.902, 0.765, 6.426], [9.176, 3.579, 0.46], [9.548, 10.284, 10.64], [6.751, 9.802, 9.505], [10.473, 9.217, 0.872], [10.574, 1.259, 5.85], [3.394, 1.887, 9.354], [2.308, 5.38, 0.045], [7.027, 11.66, 5.052], [11.633, 1.278, 2.004], [1.556, 6.382, 7.154], [12.247, 1.455, 10.528], [5.467, 0.227, 6.709], [6.114, 4.289, 10.487], [3.005, 4.58, 6.643], [3.437, 10.449, 2.863], [8.614, 7.733, 4.846], [6.01, 3.427, 3.671], [6.563, 10.869, 2.887], [11.581, 7.857, 10.818], [11.665, 10.334, 4.553], [1.332, 2.935, 6.983], [10.233, 10.111, 6.676], [10.95, 10.864, 8.782], [2.571, 10.268, 8.28], [1.323, 3.011, 9.363], [8.415, 9.361, 2.886], [3.274, 11.947, 0.104], [4.914, 5.709, 1.679], [11.059, 5.989, 5.997], [0.146, 0.092, 5.108], [1.026, 11.806, 11.491], [6.912, 0.526, 1.555], [8.809, 12.011, 6.546], [5.9, 12.162, 11.188], [0.851, 1.878, 3.568], [3.103, 8.094, 7.014], [6.057, 10.205, 6.54], [3.621, 0.284, 4.941], [4.826, 3.635, 8.54], [8.938, 0.193, 11.507], [4.857, 3.488, 0.044], [8.409, 8.569, 7.092], [5.592, 8.416, 1.954], [3.89, 8.573, 9.12], [3.136, 1.081, 2.777], [7.768, 8.454, 12.164], [12.331, 6.857, 1.151], [5.253, 3.872, 6.084], [12.002, 3.129, 5.363], [9.756, 6.269, 8.743], [9.975, 11.108, 3.041], [3.834, 9.903, 5.914], [5.114, 2.084, 1.983], [9.793, 1.102, 3.49], [10.628, 1.827, 12.305]]}}, "structure_relaxed_by_dft": {"cubic_cell_side_angstrom": 12.346, "positions_angstrom": {"H": [[7.701, 6.548, 4.44], [6.676, 7.735, 2.751], [5.923, 5.248, 6.115], [7.994, 7.01, 11.789], [5.436, 5.687, 3.91], [1.338, 4.253, 0.019], [6.173, 5.831, 0.902], [11.749, 5.767, 1.965], [5.976, 5.772, 10.535]], "N": [[3.607, 4.921, 8.333], [2.278, 9.186, 2.427], [6.127, 8.687, 0.367], [1.707, 6.678, 1.064], [6.526, 11.525, 9.631], [0.79, 8.53, 10.404], [7.998, 9.4, 10.689], [7.307, 0.1, 12.221], [4.688, 11.003, 11.848], [3.4, 10.93, 4.575], [5.355, 4.975, 3.186], [11.881, 8.439, 1.648], [3.828, 4.817, 0.619], [5.339, 8.93, 10.056], [2.316, 6.105, 10.771], [10.602, 9.124, 11.493], [3.299, 8.514, 12.079], [4.287, 7.275, 2.009], [10.591, 10.836, 1.38], [5.066, 9.9, 2.65], [3.111, 11.868, 1.886], [8.819, 8.751, 1.224], [7.017, 9.41, 7.812]], "O": [[11.306, 4.628, 5.125], [9.153, 5.102, 9.704], [10.406, 5.568, 7.428], [8.653, 7.322, 8.178], [11.736, 6.709, 11.965], [0.133, 6.686, 6.316], [10.885, 7.146, 9.528], [10.082, 6.996, 5.145]], "Si": [[2.396, 7.86, 10.69], [0.55, 9.596, 2.543], [8.455, 3.829, 10.563], [3.468, 0.055, 7.943], [10.917, 0.934, 8.649], [2.844, 7.932, 1.343], [4.207, 1.475, 11.418], [2.145, 5.251, 9.259], [8.801, 1.633, 9.552], [12.233, 11.502, 1.286], [8.142, 2.434, 2.366], [7.255, 0.257, 8.391], [4.842, 9.274, 11.699], [0.693, 10.206, 9.768], [1.911, 0.809, 6.407], [9.32, 3.726, 0.515], [9.539, 10.28, 10.648], [6.756, 9.776, 9.525], [10.47, 9.209, 0.869], [10.573, 1.252, 5.821], [3.396, 1.92, 9.326], [2.295, 5.382, 0.025], [7.021, 11.656, 5.06], [11.636, 1.276, 2.007], [1.534, 6.391, 7.125], [12.247, 1.463, 10.586], [5.504, 0.296, 6.708], [6.14, 4.28, 10.49], [3.009, 4.589, 6.665], [3.433, 10.456, 2.875], [8.574, 7.694, 4.841], [6.035, 3.414, 3.615], [6.555, 10.881, 2.864], [11.582, 7.86, 10.814], [11.676, 10.335, 4.57], [1.305, 2.953, 6.992], [10.222, 10.101, 6.657], [10.935, 10.882, 8.778], [2.593, 10.313, 8.353], [1.305, 3.011, 9.374], [8.404, 9.34, 2.883], [3.283, 11.931, 0.101], [4.909, 5.694, 1.675], [11.036, 5.98, 5.985], [0.148, 0.094, 5.11], [1.03, 11.8, 11.519], [6.901, 0.533, 1.542], [8.819, 12.032, 6.536], [5.911, 12.145, 11.188], [0.851, 1.848, 3.585], [3.034, 8.178, 7.042], [6.07, 10.255, 6.581], [3.612, 0.372, 4.911], [4.844, 3.668, 8.547], [8.962, 0.19, 11.484], [4.853, 3.487, 0.005], [8.4, 8.549, 7.098], [5.598, 8.395, 1.989], [3.905, 8.61, 9.125], [3.108, 1.103, 2.727], [7.759, 8.417, 12.173], [12.326, 6.846, 1.149], [5.262, 3.889, 6.066], [11.978, 3.128, 5.362], [9.756, 6.26, 8.755], [9.985, 11.081, 3.035], [3.894, 9.905, 5.89], [5.104, 2.075, 1.937], [9.783, 1.069, 3.492], [10.596, 1.827, 12.33]]}}, "run_times": ["melt and quenches on learned NEPs in LAMMPS, and an anneal on PET-MAD-S 1.6, 6 runs (103 to 110 atoms): 3,608 to 4,240 s each on 4 vCPUs (AMD EPYC).", "r²SCAN+rVV10 relaxation in VASP, 6 runs (103 to 110 atoms): 447 to 1,241 s each on 16 vCPUs (AMD EPYC).", "r²SCAN response to a field in VASP, 3 runs (103 to 110 atoms): 983 to 1,303 s each on 16 vCPUs (AMD EPYC, Intel Xeon).", "r²SCAN response to a field in VASP (again, by damped steps, as the Born charges had missed their sum rule), 3 runs (103 to 110 atoms): 4,508 to 7,379 s each on 16 vCPUs (AMD EPYC, Intel Xeon).", "r²SCAN+rVV10 force constants in VASP, 3 runs (103 to 110 atoms): 589 to 1,081 s each on 16 vCPUs (AMD EPYC, Intel Xeon).", "r²SCAN+rVV10 elastic constants in VASP, 6 runs (103 to 110 atoms): 789 to 1,378 s each on 16 vCPUs (AMD EPYC, Intel Xeon).", "HSE06 levels in VASP, 4 runs (103 to 110 atoms): 102 to 124 s each on 16 vCPUs (AMD EPYC, Intel Xeon).", "r²SCAN optical spectrum in VASP, 4 runs (103 to 110 atoms): 345 to 1,016 s each on 16 vCPUs (AMD EPYC, Intel Xeon).", "r²SCAN response to a field in VASP, with no result: 96 s on 16 vCPUs (AMD EPYC)."]}